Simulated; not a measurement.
{"formula": "Ra2B5O9I", "space_group": "Pnn2", "property": "point defect", "of": {"defect": "F on O's site", "site": ["O", "4c", 0.062, 0.2763, 0.418]}, "method": {"name": "r²SCAN supercell at one k-point, searched from several starting structures in PBEsol, corrected for its size, and set against HSE06's band edges", "program": "VASP 6.6.1, with our DFT code for the band edges and the permittivity, and pydefect 0.10.1 for the correction", "known_error": "Twenty donors' levels were 0.15 eV from measured ones on average, but the seven deeper than 0.1 eV were 0.4 off and the worst 1.4; formation energies were 0.5 eV off for Schottky and Frenkel pairs, nearly all in halides, and a like calculation of neutral oxygen vacancies was 0.8 eV off."}, "notes": ["The remaining notes are on the crystal's structure and ground state.", "Nearly all the compounds of Ra from which the hull is built are copies of like elements' compounds, so a missing competing phase is likelier than usual.", "The gap in r²SCAN is typically 20 to 30% too narrow, by our tests.", "With spin–orbit coupling a gap in r²SCAN is usually too narrow, so it needn't be nearer the real one than the gap without."], "caution": "Some of these results are doubtful; see the notes after them.", "structure": {"cell": {"a": 12.027, "b": 11.881, "c": 6.745}, "sites": [["Ra", "4c", 0.0218, 0.2125, 0], ["Ra", "4c", 0.2235, 0.5451, 0.1549], ["B", "4c", 0.0477, 0.7324, 0.4697], ["B", "4c", 0.1763, 0.2963, 0.5], ["B", "4c", 0.216, 0.7156, 0.6782], ["B", "4c", 0.232, 0.8121, 0.3431], ["B", "4c", 0.2571, 0.9851, 0.1334], ["O", "4c", 0.062, 0.2763, 0.418], ["O", "4c", 0.0923, 0.7193, 0.654], ["O", "4c", 0.1212, 0.7542, 0.3134], ["O", "4c", 0.1851, 0.2625, 0.7092], ["O", "4c", 0.1997, 0.4193, 0.4837], ["O", "4c", 0.2168, 0.9342, 0.3009], ["O", "4c", 0.2417, 0.7301, 0.8853], ["O", "4c", 0.2432, 0.0989, 0.0977], ["O", "4c", 0.2326, 0.3, 0.0496], ["I", "2a", 0, 0, 0.6393], ["I", "2b", 0, 0.5, -0.1325]], "relaxed_in": "r²SCAN", "starting_structure": "a guess, made by putting other elements into a known structure and scaling its cell"}, "values": {"host_band_gap_eV": 5.35, "stable_charges": null, "transition_levels": [{"charges": "+1/0", "above_valence_band_eV": null, "below_conduction_band_eV": null}, {"charges": "0/-1", "above_valence_band_eV": null, "below_conduction_band_eV": null}], "formation_energy_with_fermi_level_at_valence_band_top_eV": {"+1": -1.03, "0": null, "-1": 8.73}, "formation_energy_with_fermi_level_in_mid_gap_eV": 1.64, "growth_for_these_energies": {"favours_the_defect": "most", "chemical_potentials_from_elements_at_0_K_eV": {"F": -5.91, "O": -4.32}, "in_equilibrium_with": ["the phases into which the crystal would decompose, in its place", "solid Ra₂B₁₀O₁₇ (structure by analogy)", "solid RaB₂O₄ (structure by analogy)", "solid B₆O from the Materials Project", "solid Ra₄B₁₁O₂₀F (structure by analogy)"]}, "unpaired_electrons": {"+1": 0, "0": 1, "-1": 0}}, "ground_state": {"method": "r²SCAN", "program": "our DFT code", "energy_above_hull_meV_per_atom": 8, "magnetic_order": "none"}, "notes_on_the_results": {"notes": ["Charges from +1 to −1 were calculated, in a supercell of 136 atoms whose images lie 13.5 Å apart. There, at one mean-value k-point, away from Γ, VASP relaxed 13 defect structures with PBEsol, and then, with r²SCAN, the best at each charge that the defect held. A relaxation stops, often at its first step in the second functional, once it is predicted to gain under 4 meV more in the first or 8 meV in the second, and that gain is counted. One that runs out of steps may have up to 50 meV left. The size correction (after Kumagai and Oba) uses a static permittivity of 6.8 to 7.4 by axis. Of three sites it is on the one that is lowest at a charge of +1, by 0.05 and 0.07 eV in PBEsol. Its other charges were started only there, and on another site its levels may differ. Of the nine sites that O has, only three were calculated.", "Aligned by the mean electrostatic potential, HSE06's valence-band top lies 0.50 eV below r²SCAN's, and its conduction-band bottom 0.17 eV above r²SCAN's, whose gap is 4.68 eV with the supercell's settings. These values leave out spin–orbit coupling, which narrows the ground state's gap by 0.15 eV. Unless it is said below, a deep level stays put while those edges move, so its depth changes by that edge's shift.", "The charges' crossing (+1/−1) lies 4.88 eV above the valence-band top.", "At a charge of +1, it has 1 B at 1.38 Å, where O had 2 B at 1.37 to 1.50 Å (of which 1 B is now 2.44 Å away), and lies 0.6 Å off the site. At a charge of −1, it has 1 B at 1.44 Å, where O had 2 B at 1.37 to 1.50 Å (of which 1 B is now 2.41 Å away), and lies 0.7 Å off the site, and one B atom has moved 0.8 Å off its site. At a charge of 0 the defect has the localised electron. It is shared by two Ra, which close from 5.08 to 4.73 Å and hold 28% of its orbital each.", "These energies put the crystal 8 meV per atom above its competing phases of other formulas, which is within the functional's error, so it is taken as level with them, which narrows the chemical potentials' range or fixes them.", "The following capture's numbers are only for information, and aren't settled, since the energy of one of its two charges isn't. At a charge of 0 the defect can capture a hole from the valence-band top, which frees 4.43 eV. The atoms then move, by 13.8 amu^½ Å in mass-weighted distance, and give 1.05 eV to phonons, so the emission peaks at 3.38 eV. Of that relaxation, 0.27 eV is the correction for the cell's size, mostly for the ions' polarisation beyond it. The motion and its forces are only those within the cell. By the forces that set off that motion, the phonons' mean energy is 36 meV, and so the Huang–Rhys factor is 29. That makes the band 0.46 eV wide at half its height in the cold, and 0.59 eV at 300 K. The two states' parabolas cross 2.7 eV up, which is the classical barrier to capture without light. Any error in HSE06's gap passes into these energies.", "At a charge of 0 the electron is loosely trapped. In our tests such ones came out up to 1.1 eV deeper than in HSE06, so that charge's energy and levels aren't settled.", "These numbers aren't settled, and are only for information. The charges that came out stable are +1, 0 and −1. With the Fermi level at the valence-band top, the formation energy came out at 3.40 eV at a charge of 0. A localised carrier's energy is from an orbital of the distorted cell without it, and moves with its band edge from r²SCAN to HSE06. Counted from the valence-band top, the runs put the level (+1/0) at 4.43 eV and the level (0/−1) at 5.33 eV.", "F₂, I₂ and O₂ are taken as no richer than at 1000 K and 1 bar, and all else is at 0 K. With the Fermi level less than 1.03 eV above the valence-band top its energy is below zero, so it would form until it had pushed the Fermi level back.", "Only the nearest neighbours are listed, so longer bonds may be left out. HSE06 often makes so wide a gap too narrow, by a few tenths of an eV or, in the widest, by over 2 eV, so levels may lie further from one edge or both than is given, and one just inside the true gap may be missed. The edges' error also passes into the formation energies of charged states, and of those with a shallow or localised carrier.", "The remaining notes are on the crystal's structure and ground state.", "The crystal's relaxation moved far from the starting structure.", "The ground state's band edges weren't searched for again with spin–orbit coupling, so its gap with that may be too wide."]}, "run_times": {"this_property": ["Our DFT code, r²SCAN single point (68 atoms, 12 k-points): 42 s on 16 vCPUs (Intel Xeon).", "Our DFT code, HSE06 single point with band energies (68 atoms, 4 k-points, bands at 1 k-point): 6.4 min on 32 vCPUs (Intel Xeon).", "Our DFT code, r²SCAN single point with band energies (68 atoms, 45 k-points, bands at 4 k-points): 2.2 min on 16 vCPUs (Intel Xeon).", "Our DFT code, r²SCAN DFPT Γ-point phonons, permittivity and Born charges with their ground state (68 atoms, 12 k-points, 96-point k-mesh for the field's response in a reduced basis): 90 min on 32 vCPUs (Intel Xeon).", "pydefect, finite-size charge corrections, 15 runs: 1 to 4 s each on 4 vCPUs, summing to 34 s.", "Its runs, timed or not, include those on the perfect crystal, and any on an element, but not those behind its hull of competing phases."]}}